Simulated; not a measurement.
{"formula": "Ag2SeF6", "space_group": "C2/m", "property": "large polarons", "method": {"name": "r²SCAN, by Fröhlich's model and Feynman's solution of it, from the band masses, the Born charges and the vibrations at Γ", "program": "dft", "known_error": "In our tests on six simple semiconductors and halides, the electrons' coupling lay within 20% of the value that follows from measurements in five (listed by Devreese, arXiv:cond-mat/0004497) and was half of it in CuCl (whose measured phonon we took from memory), and holes, edges of d or f bands and compounds of Pb, Bi or Po weren't tested."}, "notes": ["The remaining notes are on the crystal's structure and ground state.", "r²SCAN puts Cu's and Ag's filled d levels too high, so such a compound's gap is typically 1 to 2 eV too narrow, and can close."], "structure": {"cell": {"a": 6.747, "b": 7.323, "c": 5.803, "beta": 113.77}, "sites": [["Ag", "4i", 0.3525, 0, 0.6293], ["Se", "2a", 0, 0, 0], ["F", "4i", 0.2938, 0, 0.0199], ["F", "8j", 0.0867, 0.1786, 0.2724]], "relaxed_in": "r²SCAN", "starting_structure": "a calculated one from the Alexandria database"}, "values": {"electron_frohlich_coupling": null, "electron_polaron_binding_meV": null, "electron_polaron_mass_m_e": null, "hole_frohlich_coupling": null, "hole_polaron_binding_meV": null, "hole_polaron_mass_m_e": null, "mean_longitudinal_polar_phonon_meV": null}, "ground_state": {"method": "r²SCAN", "program": "dft", "energy_above_hull_meV_per_atom": 56, "magnetic_order": "none"}, "notes_on_the_results": {"notes": ["A vibration at Γ is imaginary, at 169i cm⁻¹, so the crystal would distort. That vibration's kinetic energy is 98% F. The model can't be solved with that vibration. ε∞, which doesn't depend on the vibrations, is 3.31."]}, "run_times": {"this_property": ["r²SCAN DFPT Γ-point phonons, permittivity and Born charges with their ground state (9 atoms, 100 k-points, further k-points of its own for the field's response): 27 s on 16 vCPUs (Intel Xeon).", "r²SCAN single point with band energies, 5 runs (9 atoms, 100 k-points): from 8 s (bands at 7 k-points) to 17 s (bands at 105 k-points) on 4 vCPUs (Intel Xeon), summing to 56 s.", "Together these used 11 vCPU-minutes."]}}